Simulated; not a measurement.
{"material": "amorphous SiO₂/largely crystalline HfO₂ with an oxide layer of 75% Y and 25% Nb", "family": "dipole layers between amorphous silica and largely crystalline hafnia", "design": {"dopant": "Nb", "codopant": "Y", "share": 75}, "added_cations_1e14_per_cm2": {"Nb": 1.81, "Y": 5.44}, "method": "Learned potentials made this structure. NEP89 quenched the two films, and PET-MAD relaxed them, and then, with every mass set to 25 u, melted the middle of the stack at 5000 K, held it at 3200 K for 4.5 ps, cooled it to 1400 K in 9 ps and then to 100 K, and relaxed it. r²SCAN at 500 eV (PAW, Γ point, dipole correction) then relaxed it for up to 12 steps, towards 0.12 eV/Å. Atoms tagged 0 stayed where the potentials put them, and those tagged 2 moved as one body. The undoped stacks' and crystalline oxides' values were calculated beforehand in the DFT code, with the same PAW files. A threshold shift is the vacuum step of a blank, which is the same stack with a layer of HfO₂, less this stack's.", "check_against_measurements": "This method missed its check: for six elements, differences between mean shifts were 0.32 V off, where 0.25 was allowed and predicting no change gives 0.44. That supports a large change's direction, and not its size. The other quantities are unchecked. No measured shift was compared for Nb. Measured with Y alone, in other stacks: −0.14 V for 0.1 nm of its oxide, and −0.22 V for 0.7 nm (Zheng et al., IEEE Transactions on Electron Devices, 2022).", "limits": "There is no silicon channel, gate metal or fixed charge, and the layer was put at the interface by hand. The potentials have no explicit long-range electrostatics. PET-MAD's energies favour large dipoles more than r²SCAN's do, so it probably exaggerates differences between layers. The slab's free faces can set its gap. The melt's height is fixed by an assumed volume for each oxide, which the added thickness mostly repeats.", "note": "This is one small glass. Its step scatters from glass to glass by 0.6 to 1.2 V, depending on the layer, so only the mean of many is a prediction. A state's shares are as the DFT code divides it among the atoms, and another division would give other shares.", "zero_of_the_shifts": "The blank only adds HfO₂ to HfO₂, which should shift nothing, yet its vacuum step lies 0.26 ± 0.05 V from that of the stack with no layer, for an unknown cause. So the zero of these shifts is unsure by about that much, and those from the blank were mostly more negative than the measured ones.", "threshold_shift_of_all_cells_V": {"mean": -0.374, "standard_error": 0.071, "cells": 128, "mean_from_the_stack_with_no_layer": -0.109}, "r2SCAN": {"vacuum_step_hafnia_less_silica_eV": 0.999, "slab_gap_eV": 2.313, "highest_filled_state_shares": {"O": 0.96, "Si": 0.0, "Hf": 0.04, "Nb": 0.0, "Y": 0.0}, "lowest_empty_state_shares": {"O": 0.57, "Si": 0.42, "Hf": 0.0, "Nb": 0.0, "Y": 0.01}, "threshold_shift_V": -2.228, "largest_force_left_eV_per_angstrom": 0.418, "dopants": {"Nb": {"effective_coordination_number": 4.62, "oxygen_bond_angstrom": 1.905, "share_of_its_oxygens_on_Si": 0.0, "share_of_its_oxygens_on_Hf": 0.7}, "Y": {"effective_coordination_number": 4.66, "oxygen_bond_angstrom": 2.249, "share_of_its_oxygens_on_Si": 0.54, "share_of_its_oxygens_on_Hf": 0.42}}, "Si_O_Si_bridges": 41, "oxygens_on_one_Si": 13, "O_O_bonds": 0}, "structure_from_the_learned_potentials": {"cell_angstrom": [10.5, 10.5, 29.0], "elements": "O Si O O Si Si O O O O O Si O Si O Si O O Si O O O O Si Si O Si O Si O Si O O O Si Si O O Si O O O Si O Si O Si Si Si O O O Si Si O O O Si O O O O O O O Si O O O O O O O O O Hf Hf O O O O O O O O Hf O O O O O O O Hf O O O O O O Hf Hf O O O O Hf O Hf Hf O O O Hf Hf O O O O Hf O O O Hf O Hf O O O Hf Hf Hf O Hf O Hf O Hf Hf Hf Hf O O Hf O O O O O O Nb Y O Y O Y O Y O Y O Nb O O O Y", "tags": "1000001100100110001011011011110010101011100100010011000011100010000010102122111222221221122212122111122111111221111212211121222222222211112211111111111111111111111111", "positions_angstrom": [[8.314, 9.439, 9.477], [5.124, 1.172, 6.073], [5.323, 3.706, 8.411], [8.865, 1.651, 5.776], [7.66, 2.62, 6.294], [10.136, 1.412, 6.746], [0.514, 1.553, 12.74], [3.825, 0.64, 10.209], [8.237, 4.099, 6.042], [4.528, 6.225, 8.417], [5.498, 9.211, 14.182], [8.641, 9.618, 7.902], [7.549, 8.554, 5.051], [1.952, 8.739, 15.352], [1.989, 10.346, 15.027], [0.167, 6.698, 8.437], [8.772, 8.165, 7.2], [3.753, 8.69, 8.878], [3.487, 10.258, 8.97], [9.89, 0.076, 7.624], [9.749, 4.37, 9.852], [5.032, 1.474, 12.53], [0.75, 8.021, 7.64], [10.279, 5.541, 10.85], [4.155, 8.553, 13.401], [2.434, 0.303, 7.936], [7.154, 8.858, 10.489], [7.695, 8.212, 11.818], [2.228, 3.864, 10.859], [3.381, 4.456, 9.857], [5.025, 7.752, 8.461], [9.002, 6.321, 5.232], [6.057, 1.923, 10.149], [10.246, 2.674, 7.774], [9.492, 1.922, 12.364], [6.013, 2.256, 8.607], [9.052, 3.44, 12.984], [3.163, 4.462, 7.013], [10.271, 2.865, 9.521], [3.044, 3.374, 12.157], [6.09, 10.009, 10.957], [3.552, 1.296, 5.692], [1.809, 5.321, 6.711], [3.463, 9.726, 12.544], [9.44, 5.14, 6.26], [1.423, 5.681, 8.264], [2.34, 0.419, 6.326], [8.495, 4.942, 13.165], [8.935, 7.883, 5.592], [7.305, 10.165, 7.178], [4.851, 7.165, 12.82], [8.302, 0.98, 12.967], [4.047, 4.688, 8.405], [1.264, 8.144, 6.091], [5.156, 1.198, 7.71], [0.493, 4.634, 5.991], [6.192, 7.896, 9.549], [5.262, 0.859, 11.091], [9.459, 1.971, 10.632], [9.471, 5.82, 7.738], [0.996, 1.225, 5.921], [10.416, 8.448, 5.188], [1.267, 5.102, 11.326], [2.024, 6.709, 5.845], [6.22, 2.295, 5.582], [6.49, 9.203, 6.13], [7.465, 2.416, 7.899], [5.609, 8.139, 6.985], [10.358, 6.936, 9.982], [2.268, 9.375, 5.804], [1.364, 2.808, 9.948], [5.518, 10.246, 5.395], [4.382, 4.974, 23.899], [0.151, 6.964, 18.113], [6.866, 10.223, 22.132], [8.341, 3.223, 23.518], [9.472, 6.72, 19.801], [5.578, 8.497, 20.318], [8.255, 8.388, 20.073], [1.616, 3.22, 22.133], [4.384, 8.472, 23.896], [6.864, 3.224, 22.136], [9.589, 3.232, 21.931], [4.384, 1.473, 23.896], [2.648, 8.752, 16.821], [5.752, 4.974, 22.426], [4.342, 10.225, 21.939], [8.394, 4.978, 19.738], [6.888, 5.155, 12.937], [1.617, 6.72, 22.135], [1.942, 1.468, 23.946], [9.636, 1.475, 23.885], [10.478, 1.436, 20.3], [0.503, 4.97, 22.418], [10.47, 3.505, 18.463], [7.196, 8.474, 23.947], [1.941, 4.968, 23.948], [0.488, 8.08, 15.468], [2.669, 0.006, 18.75], [7.911, 1.11, 20.058], [6.747, 1.239, 18.183], [0.506, 8.469, 22.415], [4.338, 6.725, 21.94], [5.585, 5.052, 20.27], [0.07, 5.074, 16.428], [5.391, 9.973, 18.174], [4.698, 3.304, 19.609], [2.615, 6.694, 18.361], [6.809, 8.417, 18.685], [0.507, 1.469, 22.415], [7.197, 1.472, 23.946], [5.571, 6.826, 18.362], [6.963, 1.008, 16.131], [9.439, 10.199, 19.755], [4.074, 6.548, 19.75], [1.942, 8.471, 23.946], [0.046, 9.868, 18.018], [6.866, 6.723, 22.136], [1.619, 10.22, 22.13], [1.385, 5.082, 18.393], [3.064, 8.361, 20.099], [8.314, 8.456, 15.456], [9.635, 4.975, 23.892], [9.004, 2.835, 19.852], [9.637, 8.471, 23.887], [8.342, 6.721, 23.519], [4.337, 3.228, 21.941], [9.589, 6.724, 21.931], [7.195, 4.973, 23.949], [3.087, 3.219, 23.525], [8.343, 10.221, 23.516], [5.754, 1.472, 22.424], [9.592, 10.224, 21.931], [3.089, 10.219, 23.522], [0.302, 8.522, 20.286], [9.51, 6.916, 16.178], [5.177, 1.397, 20.252], [6.887, 5.144, 18.325], [3.088, 6.719, 23.525], [5.755, 8.473, 22.424], [4.213, 10.063, 19.906], [2.414, 3.859, 16.933], [8.755, 1.918, 17.867], [1.623, 8.573, 18.63], [9.296, 5.836, 12.055], [3.092, 4.567, 19.6], [4.516, 4.596, 14.86], [5.043, 4.443, 17.67], [9.966, 2.072, 15.571], [2.98, 7.944, 14.381], [4.07, 3.504, 16.314], [6.471, 0.74, 14.078], [6.783, 3.143, 19.025], [3.61, 0.261, 16.782], [8.103, 6.881, 17.876], [4.716, 4.954, 12.835], [7.893, 4.307, 16.749], [9.233, 0.048, 16.336], [0.496, 5.35, 20.233], [7.11, 7.541, 13.717], [3.914, 1.857, 15.194], [9.57, 3.425, 16.725], [8.707, 5.894, 14.508], [4.626, 2.039, 17.774], [7.973, 9.983, 18.091], [2.582, 1.171, 13.305]]}, "structure_after_r2SCAN": {"cell_angstrom": [10.5, 10.5, 29.0], "elements": "O Si O O Si Si O O O O O Si O Si O Si O O Si O O O O Si Si O Si O Si O Si O O O Si Si O O Si O O O Si O Si O Si Si Si O O O Si Si O O O Si O O O O O O O Si O O O O O O O O O Hf Hf O O O O O O O O Hf O O O O O O O Hf O O O O O O Hf Hf O O O O Hf O Hf Hf O O O Hf Hf O O O O Hf O O O Hf O Hf O O O Hf Hf Hf O Hf O Hf O Hf Hf Hf Hf O O Hf O O O O O O Nb Y O Y O Y O Y O Y O Nb O O O Y", "tags": "1000001100100110001011011011110010101011100100010011000011100010000010102122111222221221122212122111122111111221111212211121222222222211112211111111111111111111111111", "positions_angstrom": [[8.383, 9.339, 9.473], [5.124, 1.172, 6.073], [5.323, 3.706, 8.411], [8.865, 1.651, 5.776], [7.66, 2.62, 6.294], [10.136, 1.412, 6.746], [0.601, 0.78, 12.212], [3.768, 0.616, 10.248], [8.237, 4.099, 6.042], [4.528, 6.225, 8.417], [5.359, 8.308, 14.177], [8.641, 9.618, 7.902], [7.549, 8.554, 5.051], [1.983, 7.596, 14.762], [1.88, 9.208, 14.528], [0.167, 6.698, 8.437], [8.772, 8.165, 7.2], [3.753, 8.69, 8.878], [3.411, 10.225, 9.022], [9.89, 0.076, 7.624], [9.707, 4.214, 9.82], [5.162, 1.191, 12.517], [0.75, 8.021, 7.64], [10.254, 5.371, 10.82], [4.279, 7.692, 13.04], [2.434, 0.303, 7.936], [7.157, 8.811, 10.432], [7.507, 8.292, 11.891], [2.217, 3.723, 10.783], [3.34, 4.42, 9.812], [5.025, 7.752, 8.461], [9.002, 6.321, 5.232], [5.986, 2.004, 10.163], [10.246, 2.674, 7.774], [9.616, 1.342, 11.972], [6.013, 2.256, 8.607], [9.426, 2.893, 12.604], [3.163, 4.462, 7.013], [10.289, 2.75, 9.443], [3.038, 3.029, 11.951], [6.093, 10.024, 10.605], [3.552, 1.296, 5.692], [1.809, 5.321, 6.711], [3.782, 9.001, 12.206], [9.44, 5.14, 6.26], [1.423, 5.681, 8.264], [2.34, 0.419, 6.326], [8.514, 4.188, 12.821], [8.935, 7.883, 5.592], [7.305, 10.165, 7.178], [5.138, 6.392, 12.49], [8.34, 0.503, 12.474], [4.047, 4.688, 8.405], [1.264, 8.144, 6.091], [5.156, 1.198, 7.71], [0.493, 4.634, 5.991], [6.245, 7.813, 9.497], [5.277, 0.821, 11.006], [9.502, 1.63, 10.289], [9.471, 5.82, 7.738], [0.996, 1.225, 5.921], [10.416, 8.448, 5.188], [1.226, 4.918, 11.304], [2.024, 6.709, 5.845], [6.22, 2.295, 5.582], [6.49, 9.203, 6.13], [7.465, 2.416, 7.899], [5.609, 8.139, 6.985], [10.332, 6.808, 10.0], [2.268, 9.375, 5.804], [1.373, 2.715, 9.821], [5.518, 10.246, 5.395], [4.673, 3.67, 23.344], [0.442, 5.587, 17.556], [7.157, 8.919, 21.577], [8.632, 1.92, 22.964], [9.75, 5.426, 19.266], [5.858, 7.193, 19.75], [8.545, 7.102, 19.528], [1.907, 1.916, 21.578], [4.675, 7.168, 23.341], [7.154, 1.92, 21.581], [9.879, 1.928, 21.376], [4.675, 0.169, 23.341], [2.822, 7.469, 16.142], [6.042, 3.67, 21.871], [4.632, 8.921, 21.384], [8.654, 3.702, 19.184], [6.989, 4.187, 12.332], [1.907, 5.416, 21.58], [2.233, 0.164, 23.391], [9.927, 0.171, 23.33], [10.806, 0.167, 19.704], [0.794, 3.667, 21.863], [10.694, 2.375, 17.78], [7.487, 7.17, 23.392], [2.232, 3.664, 23.393], [0.549, 6.904, 14.884], [3.015, -1.35, 18.106], [8.243, -0.121, 19.531], [7.028, -0.002, 17.667], [0.797, 7.165, 21.861], [4.628, 5.422, 21.386], [5.871, 3.783, 19.732], [0.041, 3.885, 15.527], [5.701, 8.688, 17.624], [4.982, 2.011, 19.13], [2.928, 5.421, 17.823], [7.115, 7.158, 18.13], [0.797, 0.166, 21.86], [7.488, 0.168, 23.391], [5.86, 5.57, 17.79], [7.125, -0.156, 15.598], [9.724, 8.92, 19.225], [4.4, 5.297, 19.214], [2.233, 7.167, 23.392], [0.323, 8.55, 17.486], [7.156, 5.419, 21.582], [1.91, 8.917, 21.575], [1.743, 3.792, 17.996], [3.352, 7.082, 19.556], [8.456, 7.452, 15.081], [9.926, 3.672, 23.337], [9.339, 1.572, 19.275], [9.927, 7.168, 23.332], [8.633, 5.418, 22.965], [4.627, 1.925, 21.386], [9.88, 5.42, 21.376], [7.485, 3.669, 23.394], [3.378, 1.915, 22.97], [8.633, 8.918, 22.962], [6.044, 0.169, 21.87], [9.883, 8.92, 21.376], [3.379, 8.915, 22.967], [0.607, 7.202, 19.712], [9.684, 5.715, 15.747], [5.492, 0.083, 19.688], [7.123, 3.849, 17.8], [3.379, 5.415, 22.97], [6.045, 7.17, 21.869], [4.507, 8.765, 19.346], [2.571, 2.677, 16.428], [9.034, 0.674, 17.296], [1.933, 7.296, 18.065], [9.189, 5.517, 12.011], [3.362, 3.299, 19.164], [4.824, 3.416, 14.58], [5.219, 3.176, 17.28], [10.185, 0.856, 14.956], [2.914, 6.938, 13.6], [4.251, 2.248, 15.908], [6.631, -0.236, 13.583], [7.031, 1.871, 18.517], [4.081, -1.137, 16.151], [8.369, 5.609, 17.372], [4.86, 4.095, 12.623], [8.017, 2.966, 16.208], [9.561, -1.149, 15.851], [0.739, 4.002, 19.735], [7.268, 6.758, 13.436], [3.932, 0.64, 14.8], [9.759, 2.231, 16.082], [8.436, 4.925, 14.27], [4.871, 0.76, 17.255], [8.26, 8.764, 17.596], [2.506, 0.196, 13.084]]}, "run_times": ["melt and quench of 2 cells with the learned potential PET-MAD, 64 runs (166 atoms): 2,129 to 5,341 s each on 4 vCPUs (AMD EPYC, Intel Xeon).", "r²SCAN relaxation, 128 runs (166 atoms): 112 to 781 s each on 16 vCPUs (AMD EPYC, Intel Xeon).", "HSE06 single point, 4 runs (166 atoms): 390 to 720 s each on 16 vCPUs (AMD EPYC, Intel Xeon)."]}